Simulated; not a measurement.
{"formula": "CuSnSbSe3", "space_group": "P2_1/m", "property": "Seebeck coefficient against doping and temperature", "of": {"carriers": "electrons"}, "method": {"name": "Boltzmann equation at a constant relaxation time, on HSE06's bands with spin–orbit coupling, as our own script fitted them to its levels and r²SCAN's", "program": "The DFT code and BoltzTraP2 26.3.1", "known_error": "In our tests on 16 doped crystals with gaps under 1 eV in r²SCAN, it missed 66 measured coefficients by 20 μV/K in the median, and nine in ten by under 70. Our checks add no k-points between the lines that a note describes, so a value can occasionally be off by several times what they show, above all where many bands cross near an edge, as in a supercell."}, "notes": ["Each mass is that of one parabolic band with as many electrons and the same conductivity or Seebeck coefficient. Those are of the electrons alone, and count the undoped crystal's own among them.", "The values without an axis are for grains of all orientations side by side. In so low a symmetry the axes are the conductivity's principal ones, which are found anew at each doping and temperature.", "While one sign of carrier conducts, the coefficient depends on how the relaxation time changes with energy, and not on its length. The second set of values has scattering in proportion to the density of states, which in doped crystals missed measurements by more, nearly always falling short, and sometimes had the wrong sign.", "The highest power factor is sought among the dopings of 10¹⁷ to 10²¹ per cm³ that give the coefficient the carriers' own sign, and leave the Fermi level within 0.5 eV of the gap.", "Doping only moves the Fermi level in the static crystal's bands, which is crude at 10²¹ per cm³. Phonon drag and polarons are left out, and whether the crystal can be so doped or so heated isn't calculated.", "The remaining notes are on the crystal's structure and ground state.", "r²SCAN+rVV10 puts Cu's and Ag's filled d levels too high, so such a compound's gap is typically 0.6 to 1.1 eV too narrow, and can close."], "caution": "Some of these results are doubtful; see the notes after them.", "values": {"net_doping_per_cm3": [1e+18, 1e+19, 1e+20, 1e+21], "seebeck_coefficient_microvolt_per_K": {"300 K": [-523, -331, -168, -46], "600 K": [-597, -442, -252, -87], "900 K": [-94, -409, -299, -122]}, "seebeck_coefficient_with_scattering_by_density_of_states_microvolt_per_K": {"300 K": [-417, -225, -82, -34], "600 K": [-494, -356, -179, -60], "900 K": [56, -304, -236, -82]}, "seebeck_coefficient_by_axis_microvolt_per_K": {"best conducting": {"300 K": [-520, -328, -162, -39], "600 K": [-608, -431, -241, -79], "900 K": [38, -437, -288, -114]}, "second": {"300 K": [-535, -344, -186, -55], "600 K": [-588, -463, -273, -97], "900 K": [-253, -380, -315, -130]}, "third": {"300 K": [-508, -316, -156, -47], "600 K": [-574, -432, -244, -89], "900 K": [-46, -380, -296, -125]}}, "conductivity_over_relaxation_time_1e18_per_ohm_m_s": {"300 K": [0.095, 0.92, 7.9, 61], "600 K": [0.077, 0.73, 7.0, 58], "900 K": [0.38, 0.74, 6.3, 55]}, "conductivity_over_relaxation_time_by_axis_1e18_per_ohm_m_s": {"best conducting": {"300 K": [0.17, 1.6, 14, 90], "600 K": [0.13, 1.2, 11, 85], "900 K": [0.52, 1.1, 9.9, 80]}, "second": {"300 K": [0.08, 0.78, 7.0, 73], "600 K": [0.077, 0.72, 7.1, 70], "900 K": [0.48, 0.84, 6.9, 67]}, "third": {"300 K": [0.037, 0.35, 2.8, 19], "600 K": [0.027, 0.25, 2.4, 19], "900 K": [0.14, 0.26, 2.1, 18]}}, "undoped_seebeck_coefficient_microvolt_per_K": {"300 K": -112, "600 K": -23, "900 K": -9}, "undoped_seebeck_coefficient_with_scattering_by_density_of_states_microvolt_per_K": {"300 K": -78, "600 K": 142, "900 K": 126}, "undoped_seebeck_coefficient_by_axis_microvolt_per_K": {"best conducting": {"300 K": -501, "600 K": 184, "900 K": 122}, "second": {"300 K": 310, "600 K": -253, "900 K": -175}, "third": {"300 K": -62, "600 K": 0, "900 K": 21}}, "undoped_conductivity_over_relaxation_time_1e18_per_ohm_m_s": {"300 K": 1.4e-05, "600 K": 0.025, "900 K": 0.38}, "undoped_conductivity_over_relaxation_time_by_axis_1e18_per_ohm_m_s": {"best conducting": {"300 K": 2e-05, "600 K": 0.034, "900 K": 0.54}, "second": {"300 K": 1.7e-05, "600 K": 0.031, "900 K": 0.45}, "third": {"300 K": 6.2e-06, "600 K": 0.0097, "900 K": 0.14}}, "undoped_carriers_of_each_sign_per_cm3": {"300 K": 82000000000000.0, "600 K": 1.7e+17, "900 K": 2.9e+18}, "fermi_level_above_the_conduction_band_bottom_eV": {"300 K": [-0.09, -0.02, 0.05, 0.21], "600 K": [-0.25, -0.13, 0.0, 0.2], "900 K": [-0.33, -0.24, -0.06, 0.18]}, "conductivity_mass_in_electron_masses": {"300 K": [0.3, 0.31, 0.36, 0.46], "600 K": [0.39, 0.39, 0.4, 0.48], "900 K": [0.44, 0.44, 0.45, 0.51]}, "seebeck_mass_in_electron_masses": {"300 K": [1.3, 1.3, 1.6, 1.6], "600 K": [1.6, 1.6, 1.6, 1.5], "900 K": [1.6, 1.6, 1.6, 1.5]}, "highest_power_factor_over_relaxation_time_1e10_W_per_m_K2_s": {"300 K": 24, "600 K": 56, "900 K": 87}, "doping_at_that_power_factor_per_cm3": {"300 K": 2e+20, "600 K": 4e+20, "900 K": 6e+20}, "seebeck_coefficient_at_that_power_factor_microvolt_per_K": {"300 K": -128, "600 K": -154, "900 K": -163}, "gap_of_these_bands_eV": 0.66}, "structure": {"cell": {"a": 8.389, "b": 4.002, "c": 8.897, "beta": 100.42}, "sites": [["Cu", "2e", 0.0664, 0.25, 0.0781], ["Sn", "2e", 0.1856, 0.25, 0.7679], ["Sb", "2e", 0.6731, 0.25, 0.6396], ["Se", "2e", 0.0996, 0.25, 0.362], ["Se", "2e", 0.5833, 0.25, 0.3305], ["Se", "2e", 0.7689, 0.25, 0.986]], "relaxed_in": "r²SCAN+rVV10", "starting_structure": "a calculated one from the Alexandria database"}, "ground_state": {"method": "r²SCAN+rVV10", "program": "dft", "energy_above_hull_meV_per_atom": 76, "magnetic_order": "none"}, "notes_on_the_results": {"notes": ["The bands are r²SCAN's, corrected by a fit to HSE06's own levels at 50 k-points. Near the edges the fit misses a point that is left out of it by about 8 meV, on average.", "The bands have a gap of 0.66 eV, against a gap of 0.43 eV in r²SCAN with spin–orbit coupling. HSE06 was made self-consistent on a thin k-mesh, which can widen a narrow gap by about 0.05 eV.", "Within 0.3 eV of their bottom, the conduction bands have minima at a point near k = (0.19, 0.42, 0.35) (4 valleys) and at a point near k = (0.15, 0, −0.15) (2 valleys, 0.07 eV higher). Here k is in the reciprocal axes of the conventional cell. Valleys with a barrier of under 15 meV between them count as one. Where two bands cross, the interpolation can make the crossing look like a valley.", "The sums count the calculated bands' states within 1.2 eV of the band edges, with BoltzTraP2's limit on the Fermi function's argument (fd._FD_XMAX) set to 60. For the second set, our script finds the mean squared velocity at each energy in bins of 0.005 meV, on up to eight randomly shifted k-meshes.", "BoltzTraP2 interpolated the bands from 2,873 k-points that symmetry leaves distinct, and misses further points near the edges by about 1 meV. The crystal's lattice planes lie up to 8.7 Å apart, so each k-point near a band edge was put on a line of 12 across the zone, at right angles to those planes. As a check, the sums were repeated with lines of half as many, and with a Fourier series that is smoother from one line to the next, each time with other random shifts. That changes the given tables of Seebeck coefficients and conductivities by 5% or less, with a coefficient's size taken as at least 86 μV/K and at most 500.", "The undoped crystal's own electrons and holes change the coefficient by 10 μV/K or more up to 10¹⁸ per cm³ at 600 K and up to 10¹⁹ at 900 K, and the second set's often at heavier doping and lower temperature too. Those values hang on the gap, and on giving electrons and holes the same relaxation time.", "The undoped values hang on the gap, and the coefficient above all on the assumption that electrons and holes have the same relaxation time. At 600 and 900 K the two sets disagree even in its sign, so the bands alone don't settle it. At 300 K they hold only for a perfect crystal, since a real one's defects can outnumber so few carriers."]}, "run_times": {"this_property": ["r²SCAN single point, 2 runs (12 atoms): 11 s (36 k-points) and 25 s (150 k-points) on 4 vCPUs (AMD EPYC).", "r²SCAN single point with band energies, 3 runs (12 atoms, 80 k-points): from 11 s (bands at 60 k-points) to 20 s (bands at 148 k-points) on 16 vCPUs (AMD EPYC), summing to 43 s.", "r²SCAN single point with band energies, 2 runs (12 atoms, 80 k-points): 11 s (bands at 15 k-points) and 25 s (bands at 30 k-points) on 4 vCPUs (AMD EPYC).", "r²SCAN+SOC single point with band energies, 16 runs (12 atoms, 72 k-points): from 26 s (bands at 63 k-points) to 2.0 min (bands at 69 k-points) on 16 vCPUs, summing to 16 min.", "Gaussian-process model of a hybrid's correction to the bands, 4 runs: 2 to 4 s each on 4 vCPUs (AMD EPYC), summing to 11 s.", "HSE06+SOC single point with band energies, 4 runs (12 atoms, 12 k-points, light settings): from 1.8 min to 3.1 min (both of those: bands at 9 k-points) on 32 vCPUs (Intel Xeon), summing to 10 min.", "r²SCAN+SOC single point with band energies, 26 runs (12 atoms, 72 k-points): from 71 s to 4.1 min (both of those: bands at 80 k-points) on 16 vCPUs (Intel Xeon), summing to 60 min.", "BoltzTraP2, band interpolation and Boltzmann transport, 2 runs (12 atoms, 9 bands): 1.7 min (2,275 irreducible k-points) and 2.5 min (2,873 irreducible k-points) on 16 vCPUs.", "BoltzTraP2, band interpolation and Boltzmann transport (12 atoms, 9 bands, 2,873 irreducible k-points): 63 s on 4 vCPUs (AMD EPYC).", "BoltzTraP2, band interpolation and search for valleys (12 atoms, 9 bands, 801 irreducible k-points): 29 s on 4 vCPUs (Intel Xeon).", "Together these used 27 vCPU-hours."]}}